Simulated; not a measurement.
{"material": "amorphous LuScO₃ on GaN", "family": "amorphous insulators on GaN and silicon carbide", "design": {"channel": "GaN", "host": "Lu", "guest": "Sc", "share": 0.5, "nitrogen": 0}, "what": "one periodic stack of amorphous LuScO₃ and GaN(0001), with two interfaces", "formula": "Ga120Lu22Sc22H18N120O75", "method": "Quenched from the melt with the learned potential PET-MAD, and partly relaxed in r²SCAN with the channel's inner planes held. The barriers use this stack's line-up, HSE06 edges for the channel, and dielectric-dependent PBE0 edges for the vibrating glass. The channel is two mirrored halves, whose backs are capped with hydrogen and face each other across a gap.", "check_against_measurements": {"summary": "Barriers for holes were compared with 18 photoemission values from three groups, mostly of simple oxides on GaN. A change of insulator within one group's values was 0.63 eV off, against 1.03 eV for predicting no change, but among the metal oxides alone it was hardly better than predicting no change. Barriers for electrons failed the same check (1.6 eV off, no better than no change), and oxynitrides, the interface's own dipole and the other properties are unchecked.", "properties": {"barrier for holes": {"bar": "missed, with an error in a change of 0.63 eV, where 0.5 was allowed and predicting no change gives 1.03", "least_change_taken_as_resolved": "0.65 eV"}}, "failed": {"barrier for electrons": "an error in a change of 1.63 eV, against a bar of 0.50 and 1.60 for predicting no change"}}, "caveats": ["The hybrid's gaps of these glasses can miss those of real films by about 2 eV either way. Silica's is 9.9 eV against a measured 8.9 (Afanas'ev and Stesmans, 2000), and MgO's barriers on GaN are 2.3 eV for holes and 0.1 for electrons, against a measured 1.2 and 2.8 (Supardan and colleagues, 2019)."], "caution": "Some of these results are doubtful; see the notes after them.", "quench_ps": 13.8, "barriers_ev": {"electrons": 1.346, "holes": 1.306}, "r2scan_gap_at_one_k_point_ev": 1.951, "largest_force_left_ev_angstrom": 0.089, "structure_from_learned_potential": {"lattice_angstrom": [[9.567, 5.524, 0.0], [-9.567, 5.524, 0.0], [0.0, 0.0, 47.684]], "sites_fractional": [["Ga", 0.0036, 0.4997, 0.5897], ["Ga", 0.1687, 0.8291, 0.5879], ["Ga", 0.9966, 0.9975, 0.5881], ["Ga", 0.1735, 0.3347, 0.5881], ["Ga", 0.3366, 0.6666, 0.5894], ["Ga", 0.3358, 0.1674, 0.5861], ["Ga", 0.5058, 0.5058, 0.5884], ["Ga", 0.6684, 0.8367, 0.5883], ["Ga", 0.4986, 0.9963, 0.5873], ["Ga", 0.672, 0.337, 0.5871], ["Ga", 0.8395, 0.6665, 0.5888], ["Ga", 0.8364, 0.1664, 0.587], ["N", 0.1695, 0.6634, 0.5753], ["N", 0.3336, 0.9981, 0.5743], ["N", 0.1666, 0.1658, 0.5746], ["N", 0.3389, 0.5028, 0.5749], ["N", 0.4999, 0.8307, 0.5744], ["N", 0.5042, 0.3376, 0.5749], ["N", 0.6731, 0.6702, 0.5754], ["N", 0.833, 0.9997, 0.5741], ["N", 0.6668, 0.1666, 0.5749], ["N", 0.8395, 0.5008, 0.5748], ["N", 0.003, 0.8318, 0.5747], ["N", 0.005, 0.3352, 0.5752], ["Ga", 0.1671, 0.6659, 0.5342], ["Ga", 0.3331, 0.9992, 0.5336], ["Ga", 0.166, 0.1665, 0.5338], ["Ga", 0.3342, 0.5007, 0.534], ["Ga", 0.4998, 0.8324, 0.5338], ["Ga", 0.5007, 0.3344, 0.5338], ["Ga", 0.6678, 0.6673, 0.5343], ["Ga", 0.8332, 0.9996, 0.5336], ["Ga", 0.6666, 0.1665, 0.5338], ["Ga", 0.8348, 0.5006, 0.5339], ["Ga", 0.0003, 0.833, 0.534], ["Ga", 0.001, 0.3342, 0.5342], ["N", 0.0, 0.5, 0.5205], ["N", 0.1667, 0.8333, 0.5205], ["N", 0.0, 0.0, 0.5205], ["N", 0.1667, 0.3333, 0.5205], ["N", 0.3333, 0.6667, 0.5205], ["N", 0.3333, 0.1667, 0.5205], ["N", 0.5, 0.5, 0.5205], ["N", 0.6667, 0.8333, 0.5205], ["N", 0.5, 0.0, 0.5205], ["N", 0.6667, 0.3333, 0.5205], ["N", 0.8333, 0.6667, 0.5205], ["N", 0.8333, 0.1667, 0.5205], ["Ga", 0.0, 0.5, 0.4795], ["Ga", 0.1667, 0.8333, 0.4795], ["Ga", 0.0, 0.0, 0.4795], ["Ga", 0.1667, 0.3333, 0.4795], ["Ga", 0.3333, 0.6667, 0.4795], ["Ga", 0.3333, 0.1667, 0.4795], ["Ga", 0.5, 0.5, 0.4795], ["Ga", 0.6667, 0.8333, 0.4795], ["Ga", 0.5, 0.0, 0.4795], ["Ga", 0.6667, 0.3333, 0.4795], ["Ga", 0.8333, 0.6667, 0.4795], ["Ga", 0.8333, 0.1667, 0.4795], ["N", 0.1667, 0.6667, 0.4661], ["N", 0.3333, 1.0, 0.4661], ["N", 0.1667, 0.1667, 0.4661], ["N", 0.3333, 0.5, 0.4661], ["N", 0.5, 0.8333, 0.4661], ["N", 0.5, 0.3333, 0.4661], ["N", 0.6667, 0.6667, 0.4661], ["N", 0.8333, 1.0, 0.4661], ["N", 0.6667, 0.1667, 0.4661], ["N", 0.8333, 0.5, 0.4661], ["N", 0.0, 0.8333, 0.4661], ["N", 1.0, 0.3333, 0.4661], ["Ga", 0.1667, 0.6667, 0.425], ["Ga", 0.3333, 1.0, 0.425], ["Ga", 0.1667, 0.1667, 0.425], ["Ga", 0.3333, 0.5, 0.425], ["Ga", 0.5, 0.8333, 0.425], ["Ga", 0.5, 0.3333, 0.425], ["Ga", 0.6667, 0.6667, 0.425], ["Ga", 0.8333, 1.0, 0.425], ["Ga", 0.6667, 0.1667, 0.425], ["Ga", 0.8333, 0.5, 0.425], ["Ga", 0.0, 0.8333, 0.425], ["Ga", 1.0, 0.3333, 0.425], ["N", 0.0, 0.5, 0.4116], ["N", 0.1667, 0.8333, 0.4116], ["N", 0.0, 0.0, 0.4116], ["N", 0.1667, 0.3333, 0.4116], ["N", 0.3333, 0.6667, 0.4116], ["N", 0.3333, 0.1667, 0.4116], ["N", 0.5, 0.5, 0.4116], ["N", 0.6667, 0.8333, 0.4116], ["N", 0.5, 0.0, 0.4116], ["N", 0.6667, 0.3333, 0.4116], ["N", 0.8333, 0.6667, 0.4116], ["N", 0.8333, 0.1667, 0.4116], ["Ga", 0.0, 0.5, 0.3705], ["Ga", 0.1667, 0.8333, 0.3705], ["Ga", 0.0, 0.0, 0.3705], ["Ga", 0.1667, 0.3333, 0.3705], ["Ga", 0.3333, 0.6667, 0.3705], ["Ga", 0.3333, 0.1667, 0.3705], ["Ga", 0.5, 0.5, 0.3705], ["Ga", 0.6667, 0.8333, 0.3705], ["Ga", 0.5, 0.0, 0.3705], ["Ga", 0.6667, 0.3333, 0.3705], ["Ga", 0.8333, 0.6667, 0.3705], ["Ga", 0.8333, 0.1667, 0.3705], ["N", 0.1667, 0.6667, 0.3571], ["N", 0.3333, 1.0, 0.3571], ["N", 0.1667, 0.1667, 0.3571], ["N", 0.3333, 0.5, 0.3571], ["N", 0.5, 0.8333, 0.3571], ["N", 0.5, 0.3333, 0.3571], ["N", 0.6667, 0.6667, 0.3571], ["N", 0.8333, 1.0, 0.3571], ["N", 0.6667, 0.1667, 0.3571], ["N", 0.8333, 0.5, 0.3571], ["N", 0.0, 0.8333, 0.3571], ["N", 1.0, 0.3333, 0.3571], ["H", 0.3333, 1.0, 0.3357], ["H", 0.1667, 0.1667, 0.3357], ["H", 0.3333, 0.5, 0.3357], ["H", 0.5, 0.8333, 0.3357], ["H", 0.6667, 0.6667, 0.3357], ["H", 0.6667, 0.1667, 0.3357], ["H", 0.8333, 0.5, 0.3357], ["H", 0.0, 0.8333, 0.3357], ["H", 1.0, 0.3333, 0.3357], ["Ga", 0.9996, 0.5038, 0.0044], ["Ga", 0.1607, 0.8354, 0.9997], ["Ga", 0.9969, 0.0013, 0.9985], ["Ga", 0.1649, 0.3325, 0.0017], ["Ga", 0.3296, 0.6673, 0.0019], ["Ga", 0.3327, 0.1694, 0.9982], ["Ga", 0.4973, 0.5033, 0.9986], ["Ga", 0.663, 0.8376, 0.9986], ["Ga", 0.5045, 0.0097, 0.0007], ["Ga", 0.6673, 0.3379, 0.999], ["Ga", 0.8316, 0.6713, 0.9996], ["Ga", 0.8375, 0.1752, 0.9992], ["N", 0.1674, 0.674, 0.0149], ["N", 0.3328, 0.0036, 0.0124], ["N", 0.1658, 0.1652, 0.013], ["N", 0.332, 0.5018, 0.0142], ["N", 0.4979, 0.8377, 0.0131], ["N", 0.4985, 0.3362, 0.0121], ["N", 0.6633, 0.6703, 0.0124], ["N", 0.8309, 0.0028, 0.0125], ["N", 0.6693, 0.1737, 0.0136], ["N", 0.8297, 0.5038, 0.0139], ["N", 0.997, 0.8356, 0.0136], ["N", 0.0011, 0.3358, 0.015], ["Ga", 0.1675, 0.6685, 0.0553], ["Ga", 0.3332, 0.0006, 0.0539], ["Ga", 0.1666, 0.1656, 0.0541], ["Ga", 0.3336, 0.5001, 0.0547], ["Ga", 0.5005, 0.8343, 0.0543], ["Ga", 0.4997, 0.3336, 0.0536], ["Ga", 0.6662, 0.6672, 0.0538], ["Ga", 0.8333, 0.0003, 0.0537], ["Ga", 0.6676, 0.1681, 0.0543], ["Ga", 0.8317, 0.5004, 0.0547], ["Ga", 0.9996, 0.8336, 0.0543], ["Ga", 0.9999, 0.3326, 0.0553], ["N", 0.0, 0.5, 0.0679], ["N", 0.1667, 0.8333, 0.0679], ["N", 0.0, 0.0, 0.0679], ["N", 0.1667, 0.3333, 0.0679], ["N", 0.3333, 0.6667, 0.0679], ["N", 0.3333, 0.1667, 0.0679], ["N", 0.5, 0.5, 0.0679], ["N", 0.6667, 0.8333, 0.0679], ["N", 0.5, 0.0, 0.0679], ["N", 0.6667, 0.3333, 0.0679], ["N", 0.8333, 0.6667, 0.0679], ["N", 0.8333, 0.1667, 0.0679], ["Ga", 0.0, 0.5, 0.1089], ["Ga", 0.1667, 0.8333, 0.1089], ["Ga", 0.0, 0.0, 0.1089], ["Ga", 0.1667, 0.3333, 0.1089], ["Ga", 0.3333, 0.6667, 0.1089], ["Ga", 0.3333, 0.1667, 0.1089], ["Ga", 0.5, 0.5, 0.1089], ["Ga", 0.6667, 0.8333, 0.1089], ["Ga", 0.5, 0.0, 0.1089], ["Ga", 0.6667, 0.3333, 0.1089], ["Ga", 0.8333, 0.6667, 0.1089], ["Ga", 0.8333, 0.1667, 0.1089], ["N", 0.1667, 0.6667, 0.1224], ["N", 0.3333, 1.0, 0.1224], ["N", 0.1667, 0.1667, 0.1224], ["N", 0.3333, 0.5, 0.1224], ["N", 0.5, 0.8333, 0.1224], ["N", 0.5, 0.3333, 0.1224], ["N", 0.6667, 0.6667, 0.1224], ["N", 0.8333, 1.0, 0.1224], ["N", 0.6667, 0.1667, 0.1224], ["N", 0.8333, 0.5, 0.1224], ["N", 0.0, 0.8333, 0.1224], ["N", 1.0, 0.3333, 0.1224], ["Ga", 0.1667, 0.6667, 0.1634], ["Ga", 0.3333, 1.0, 0.1634], ["Ga", 0.1667, 0.1667, 0.1634], ["Ga", 0.3333, 0.5, 0.1634], ["Ga", 0.5, 0.8333, 0.1634], ["Ga", 0.5, 0.3333, 0.1634], ["Ga", 0.6667, 0.6667, 0.1634], ["Ga", 0.8333, 1.0, 0.1634], ["Ga", 0.6667, 0.1667, 0.1634], ["Ga", 0.8333, 0.5, 0.1634], ["Ga", 0.0, 0.8333, 0.1634], ["Ga", 1.0, 0.3333, 0.1634], ["N", 0.0, 0.5, 0.1768], ["N", 0.1667, 0.8333, 0.1768], ["N", 0.0, 0.0, 0.1768], ["N", 0.1667, 0.3333, 0.1768], ["N", 0.3333, 0.6667, 0.1768], ["N", 0.3333, 0.1667, 0.1768], ["N", 0.5, 0.5, 0.1768], ["N", 0.6667, 0.8333, 0.1768], ["N", 0.5, 0.0, 0.1768], ["N", 0.6667, 0.3333, 0.1768], ["N", 0.8333, 0.6667, 0.1768], ["N", 0.8333, 0.1667, 0.1768], ["Ga", 0.0, 0.5, 0.2179], ["Ga", 0.1667, 0.8333, 0.2179], ["Ga", 0.0, 0.0, 0.2179], ["Ga", 0.1667, 0.3333, 0.2179], ["Ga", 0.3333, 0.6667, 0.2179], ["Ga", 0.3333, 0.1667, 0.2179], ["Ga", 0.5, 0.5, 0.2179], ["Ga", 0.6667, 0.8333, 0.2179], ["Ga", 0.5, 0.0, 0.2179], ["Ga", 0.6667, 0.3333, 0.2179], ["Ga", 0.8333, 0.6667, 0.2179], ["Ga", 0.8333, 0.1667, 0.2179], ["N", 0.1667, 0.6667, 0.2313], ["N", 0.3333, 1.0, 0.2313], ["N", 0.1667, 0.1667, 0.2313], ["N", 0.3333, 0.5, 0.2313], ["N", 0.5, 0.8333, 0.2313], ["N", 0.5, 0.3333, 0.2313], ["N", 0.6667, 0.6667, 0.2313], ["N", 0.8333, 1.0, 0.2313], ["N", 0.6667, 0.1667, 0.2313], ["N", 0.8333, 0.5, 0.2313], ["N", 0.0, 0.8333, 0.2313], ["N", 1.0, 0.3333, 0.2313], ["H", 0.3333, 1.0, 0.2527], ["H", 0.1667, 0.1667, 0.2527], ["H", 0.3333, 0.5, 0.2527], ["H", 0.5, 0.8333, 0.2527], ["H", 0.6667, 0.6667, 0.2527], ["H", 0.6667, 0.1667, 0.2527], ["H", 0.8333, 0.5, 0.2527], ["H", 0.0, 0.8333, 0.2527], ["H", 1.0, 0.3333, 0.2527], ["O", 0.8323, 0.6445, 0.6275], ["O", 0.8404, 0.1773, 0.6252], ["Sc", 0.1428, 0.4813, 0.9455], ["Lu", 0.8865, 0.3781, 0.8834], ["O", 0.2009, 0.5441, 0.7384], ["Sc", 0.9614, 0.907, 0.7727], ["O", 0.8307, 0.6717, 0.9607], ["O", 0.5982, 0.5524, 0.8465], ["Lu", 0.1514, 0.9985, 0.9329], ["O", 0.8043, 0.7257, 0.7855], ["O", 0.3171, 0.6622, 0.9624], ["O", 0.1665, 0.3315, 0.963], ["Lu", 0.3062, 0.2849, 0.8727], ["O", 0.8456, 0.1926, 0.9613], ["Lu", 0.1624, 0.9954, 0.642], ["O", 0.6701, 0.4836, 0.6784], ["Lu", 0.2421, 0.5937, 0.8814], ["O", 0.6588, 0.1743, 0.7274], ["Sc", 0.4823, 0.6626, 0.9352], ["O", 0.6784, 0.3646, 0.8066], ["Sc", 0.6015, 0.3144, 0.7115], ["O", 0.3928, 0.145, 0.7231], ["O", 0.6452, 0.1413, 0.9073], ["O", 0.6794, 0.345, 0.6264], ["O", 0.8297, 0.3196, 0.6748], ["O", 0.4152, 0.7808, 0.9108], ["O", 0.0716, 0.887, 0.742], ["Lu", 0.998, 0.8113, 0.7022], ["O", 0.3496, 0.344, 0.6764], ["O", 0.0443, 0.5024, 0.9122], ["O", 0.385, 0.2177, 0.7813], ["O", 0.521, 0.1879, 0.6761], ["Sc", 0.4697, 0.0165, 0.7032], ["O", 0.1728, 0.1842, 0.908], ["Sc", 0.687, 0.5429, 0.8098], ["Lu", 0.8077, 0.1676, 0.7695], ["Lu", 0.3419, 0.855, 0.9437], ["O", 0.5132, 0.5168, 0.6281], ["O", 0.2366, 0.3022, 0.7339], ["O", 0.7926, 0.7611, 0.693], ["Lu", 0.6634, 0.1611, 0.646], ["O", 0.9833, 0.8932, 0.9043], ["Sc", 0.403, 0.3837, 0.7634], ["O", 0.5597, 0.4445, 0.7329], ["O", 0.7937, 0.9868, 0.9112], ["O", 0.9874, 0.9799, 0.6257], ["Lu", 0.4969, 0.3313, 0.6485], ["Lu", 0.3645, 0.7066, 0.7168], ["O", 0.3362, 0.1782, 0.958], ["Lu", 0.4276, 0.5932, 0.8254], ["Sc", 0.2585, 0.1892, 0.7038], ["Sc", 0.6078, 0.6136, 0.7085], ["O", 0.2878, 0.6501, 0.8022], ["O", 0.3472, 0.9987, 0.9109], ["Lu", 0.0564, 0.323, 0.8375], ["Lu", 0.8563, 0.5184, 0.9417], ["O", 0.3503, 0.8192, 0.6786], ["O", 0.0491, 0.4945, 0.8555], ["Lu", 0.8179, 0.8292, 0.9343], ["Sc", 0.1185, 0.3694, 0.7145], ["O", 0.4471, 0.0101, 0.7891], ["Lu", 0.707, 0.7032, 0.6499], ["Sc", 0.6297, 0.5242, 0.8877], ["O", 0.5725, 0.8086, 0.8072], ["Sc", 0.5081, 0.8394, 0.6517], ["Sc", 0.3183, 0.3404, 0.9384], ["Lu", 0.2983, 0.0056, 0.7606], ["O", 0.542, 0.7053, 0.7365], ["O", 0.3393, 0.1651, 0.6246], ["O", 0.0032, 0.2098, 0.6873], ["Sc", 0.4329, 0.8631, 0.8166], ["O", 0.3688, 0.8833, 0.7338], ["O", 0.9377, 0.2749, 0.7367], ["O", 0.6564, 0.8311, 0.627], ["O", 0.5294, 0.5497, 0.7891], ["Sc", 0.647, 0.7675, 0.7743], ["O", 0.5077, 0.6639, 0.6768], ["Lu", 0.15, 0.4773, 0.7799], ["O", 0.6449, 0.841, 0.9591], ["O", 0.774, 0.4783, 0.899], ["O", 0.1884, 0.505, 0.6775], ["O", 0.1731, 0.8218, 0.6268], ["O", 0.1921, 0.3566, 0.6265], ["O", 0.3394, 0.6686, 0.6293], ["O", 0.9919, 0.9845, 0.9604], ["O", 0.2473, 0.3668, 0.7962], ["O", 0.3797, 0.2157, 0.8389], ["O", 0.1432, 0.0028, 0.685], ["O", 0.5055, 0.9827, 0.6256], ["Sc", 0.1761, 0.6791, 0.654], ["O", 0.0114, 0.659, 0.6773], ["Lu", 0.974, 0.0697, 0.8863], ["Sc", 0.3413, 0.5009, 0.6529], ["O", 0.6363, 0.0112, 0.6802], ["O", 0.1345, 0.9944, 0.7937], ["O", 0.111, 0.1603, 0.8469], ["O", 0.0099, 0.516, 0.9665], ["O", 0.6754, 0.3505, 0.9599], ["Sc", 0.8117, 0.1717, 0.7021], ["Lu", 0.521, 0.2055, 0.9312], ["Lu", 0.0123, 0.3177, 0.6497], ["O", 0.5177, 0.0282, 0.9608], ["O", 0.0096, 0.5049, 0.6297], ["O", 0.9574, 0.3067, 0.7972], ["O", 0.3015, 0.4955, 0.9163], ["O", 0.8183, 0.9788, 0.7667], ["O", 0.3918, 0.7584, 0.8547], ["Lu", 0.4876, 0.9639, 0.8825], ["O", 0.2785, 0.4504, 0.8564], ["O", 0.1651, 0.8473, 0.9607], ["Sc", 0.8478, 0.5068, 0.6547], ["O", 0.4728, 0.5041, 0.9602], ["Sc", 0.5113, 0.1824, 0.8151], ["Sc", 0.2281, 0.1779, 0.8118], ["Sc", 0.7066, 0.0498, 0.9389], ["O", 0.5217, 0.0442, 0.8417], ["O", 0.6343, 0.6695, 0.9107], ["O", 0.9133, 0.2138, 0.869], ["O", 0.4673, 0.3451, 0.9049]]}, "structure_after_r2scan": {"lattice_angstrom": [[9.567, 5.524, 0.0], [-9.567, 5.524, 0.0], [0.0, 0.0, 47.684]], "sites_fractional": [["Ga", 0.002, 0.4989, 0.5894], ["Ga", 0.1672, 0.8281, 0.5882], ["Ga", 0.9947, 0.9956, 0.5884], ["Ga", 0.1714, 0.3328, 0.5878], ["Ga", 0.3347, 0.6653, 0.5894], ["Ga", 0.3341, 0.1659, 0.5863], ["Ga", 0.5044, 0.5049, 0.5882], ["Ga", 0.6666, 0.8355, 0.5885], ["Ga", 0.4966, 0.9946, 0.5876], ["Ga", 0.6698, 0.3347, 0.5873], ["Ga", 0.8376, 0.6658, 0.5886], ["Ga", 0.8332, 0.1652, 0.5874], ["N", 0.1681, 0.6628, 0.5753], ["N", 0.3322, 0.997, 0.5745], ["N", 0.165, 0.1639, 0.5747], ["N", 0.3371, 0.5016, 0.575], ["N", 0.4985, 0.8297, 0.5746], ["N", 0.5026, 0.3361, 0.575], ["N", 0.6717, 0.6696, 0.5754], ["N", 0.8317, 0.9993, 0.5745], ["N", 0.6644, 0.1648, 0.5749], ["N", 0.8373, 0.4994, 0.5749], ["N", 0.0019, 0.8309, 0.5748], ["N", 0.0026, 0.3335, 0.5753], ["Ga", 0.167, 0.666, 0.5342], ["Ga", 0.3331, 0.9991, 0.5337], ["Ga", 0.1658, 0.1661, 0.5339], ["Ga", 0.334, 0.5008, 0.5341], ["Ga", 0.4997, 0.8325, 0.5339], ["Ga", 0.5005, 0.3342, 0.5338], ["Ga", 0.6677, 0.6674, 0.5342], ["Ga", 0.8331, 0.9997, 0.5338], ["Ga", 0.6662, 0.1662, 0.5339], ["Ga", 0.8345, 0.5005, 0.534], ["Ga", 0.0003, 0.833, 0.5341], ["Ga", 0.0005, 0.3339, 0.5342], ["N", 0.0, 0.5, 0.5205], ["N", 0.1667, 0.8333, 0.5205], ["N", 0.0, 0.0, 0.5205], ["N", 0.1667, 0.3333, 0.5205], ["N", 0.3333, 0.6667, 0.5205], ["N", 0.3333, 0.1667, 0.5205], ["N", 0.5, 0.5, 0.5205], ["N", 0.6667, 0.8333, 0.5205], ["N", 0.5, 0.0, 0.5205], ["N", 0.6667, 0.3333, 0.5205], ["N", 0.8333, 0.6667, 0.5205], ["N", 0.8333, 0.1667, 0.5205], ["Ga", 0.0, 0.5, 0.4795], ["Ga", 0.1667, 0.8333, 0.4795], ["Ga", 0.0, 0.0, 0.4795], ["Ga", 0.1667, 0.3333, 0.4795], ["Ga", 0.3333, 0.6667, 0.4795], ["Ga", 0.3333, 0.1667, 0.4795], ["Ga", 0.5, 0.5, 0.4795], ["Ga", 0.6667, 0.8333, 0.4795], ["Ga", 0.5, 0.0, 0.4795], ["Ga", 0.6667, 0.3333, 0.4795], ["Ga", 0.8333, 0.6667, 0.4795], ["Ga", 0.8333, 0.1667, 0.4795], ["N", 0.1667, 0.6667, 0.4661], ["N", 0.3333, 1.0, 0.4661], ["N", 0.1667, 0.1667, 0.4661], ["N", 0.3333, 0.5, 0.4661], ["N", 0.5, 0.8333, 0.4661], ["N", 0.5, 0.3333, 0.4661], ["N", 0.6667, 0.6667, 0.4661], ["N", 0.8333, 1.0, 0.4661], ["N", 0.6667, 0.1667, 0.4661], ["N", 0.8333, 0.5, 0.4661], ["N", 0.0, 0.8333, 0.4661], ["N", 1.0, 0.3333, 0.4661], ["Ga", 0.1667, 0.6667, 0.425], ["Ga", 0.3333, 1.0, 0.425], ["Ga", 0.1667, 0.1667, 0.425], ["Ga", 0.3333, 0.5, 0.425], ["Ga", 0.5, 0.8333, 0.425], ["Ga", 0.5, 0.3333, 0.425], ["Ga", 0.6667, 0.6667, 0.425], ["Ga", 0.8333, 1.0, 0.425], ["Ga", 0.6667, 0.1667, 0.425], ["Ga", 0.8333, 0.5, 0.425], ["Ga", 0.0, 0.8333, 0.425], ["Ga", 1.0, 0.3333, 0.425], ["N", 0.0, 0.5, 0.4116], ["N", 0.1667, 0.8333, 0.4116], ["N", 0.0, 0.0, 0.4116], ["N", 0.1667, 0.3333, 0.4116], ["N", 0.3333, 0.6667, 0.4116], ["N", 0.3333, 0.1667, 0.4116], ["N", 0.5, 0.5, 0.4116], ["N", 0.6667, 0.8333, 0.4116], ["N", 0.5, 0.0, 0.4116], ["N", 0.6667, 0.3333, 0.4116], ["N", 0.8333, 0.6667, 0.4116], ["N", 0.8333, 0.1667, 0.4116], ["Ga", 0.0, 0.5, 0.3705], ["Ga", 0.1667, 0.8333, 0.3705], ["Ga", 0.0, 0.0, 0.3705], ["Ga", 0.1667, 0.3333, 0.3705], ["Ga", 0.3333, 0.6667, 0.3705], ["Ga", 0.3333, 0.1667, 0.3705], ["Ga", 0.5, 0.5, 0.3705], ["Ga", 0.6667, 0.8333, 0.3705], ["Ga", 0.5, 0.0, 0.3705], ["Ga", 0.6667, 0.3333, 0.3705], ["Ga", 0.8333, 0.6667, 0.3705], ["Ga", 0.8333, 0.1667, 0.3705], ["N", 0.1667, 0.6667, 0.3571], ["N", 0.3333, 1.0, 0.3571], ["N", 0.1667, 0.1667, 0.3571], ["N", 0.3333, 0.5, 0.3571], ["N", 0.5, 0.8333, 0.3571], ["N", 0.5, 0.3333, 0.3571], ["N", 0.6667, 0.6667, 0.3571], ["N", 0.8333, 1.0, 0.3571], ["N", 0.6667, 0.1667, 0.3571], ["N", 0.8333, 0.5, 0.3571], ["N", 0.0, 0.8333, 0.3571], ["N", 1.0, 0.3333, 0.3571], ["H", 0.3333, 1.0, 0.3357], ["H", 0.1667, 0.1667, 0.3357], ["H", 0.3333, 0.5, 0.3357], ["H", 0.5, 0.8333, 0.3357], ["H", 0.6667, 0.6667, 0.3357], ["H", 0.6667, 0.1667, 0.3357], ["H", 0.8333, 0.5, 0.3357], ["H", 0.0, 0.8333, 0.3357], ["H", 1.0, 0.3333, 0.3357], ["Ga", 0.0002, 0.5016, 0.0042], ["Ga", 0.1621, 0.8338, 0.0003], ["Ga", 0.9972, 0.9984, 0.9989], ["Ga", 0.1646, 0.3305, 0.0014], ["Ga", 0.3307, 0.6657, 0.0015], ["Ga", 0.3331, 0.1684, 0.9983], ["Ga", 0.4972, 0.5009, 0.9984], ["Ga", 0.6649, 0.8346, 0.9993], ["Ga", 0.5048, 0.0088, 0.0011], ["Ga", 0.6678, 0.3356, 0.9995], ["Ga", 0.8329, 0.6677, 0.0], ["Ga", 0.8346, 0.1698, 0.9985], ["N", 0.1683, 0.6715, 0.0147], ["N", 0.3333, 0.003, 0.0128], ["N", 0.1662, 0.1642, 0.013], ["N", 0.332, 0.5001, 0.0139], ["N", 0.4987, 0.8362, 0.013], ["N", 0.4991, 0.3348, 0.0122], ["N", 0.6639, 0.6668, 0.0126], ["N", 0.8318, 0.0006, 0.0128], ["N", 0.6696, 0.172, 0.0139], ["N", 0.8309, 0.5011, 0.0142], ["N", 0.9977, 0.833, 0.014], ["N", 0.9997, 0.3323, 0.0144], ["Ga", 0.1676, 0.6682, 0.0551], ["Ga", 0.3332, 0.0008, 0.054], ["Ga", 0.1666, 0.1656, 0.054], ["Ga", 0.3335, 0.4999, 0.0545], ["Ga", 0.5003, 0.834, 0.0542], ["Ga", 0.4997, 0.3335, 0.0536], ["Ga", 0.6661, 0.6666, 0.0538], ["Ga", 0.8334, 0.0003, 0.0537], ["Ga", 0.6679, 0.1679, 0.0544], ["Ga", 0.832, 0.5001, 0.0548], ["Ga", 0.9996, 0.8333, 0.0544], ["Ga", 0.9995, 0.332, 0.0548], ["N", 0.0, 0.5, 0.0679], ["N", 0.1667, 0.8333, 0.0679], ["N", 0.0, 0.0, 0.0679], ["N", 0.1667, 0.3333, 0.0679], ["N", 0.3333, 0.6667, 0.0679], ["N", 0.3333, 0.1667, 0.0679], ["N", 0.5, 0.5, 0.0679], ["N", 0.6667, 0.8333, 0.0679], ["N", 0.5, 0.0, 0.0679], ["N", 0.6667, 0.3333, 0.0679], ["N", 0.8333, 0.6667, 0.0679], ["N", 0.8333, 0.1667, 0.0679], ["Ga", 0.0, 0.5, 0.1089], ["Ga", 0.1667, 0.8333, 0.1089], ["Ga", 0.0, 0.0, 0.1089], ["Ga", 0.1667, 0.3333, 0.1089], ["Ga", 0.3333, 0.6667, 0.1089], ["Ga", 0.3333, 0.1667, 0.1089], ["Ga", 0.5, 0.5, 0.1089], ["Ga", 0.6667, 0.8333, 0.1089], ["Ga", 0.5, 0.0, 0.1089], ["Ga", 0.6667, 0.3333, 0.1089], ["Ga", 0.8333, 0.6667, 0.1089], ["Ga", 0.8333, 0.1667, 0.1089], ["N", 0.1667, 0.6667, 0.1224], ["N", 0.3333, 1.0, 0.1224], ["N", 0.1667, 0.1667, 0.1224], ["N", 0.3333, 0.5, 0.1224], ["N", 0.5, 0.8333, 0.1224], ["N", 0.5, 0.3333, 0.1224], ["N", 0.6667, 0.6667, 0.1224], ["N", 0.8333, 1.0, 0.1224], ["N", 0.6667, 0.1667, 0.1224], ["N", 0.8333, 0.5, 0.1224], ["N", 0.0, 0.8333, 0.1224], ["N", 1.0, 0.3333, 0.1224], ["Ga", 0.1667, 0.6667, 0.1634], ["Ga", 0.3333, 1.0, 0.1634], ["Ga", 0.1667, 0.1667, 0.1634], ["Ga", 0.3333, 0.5, 0.1634], ["Ga", 0.5, 0.8333, 0.1634], ["Ga", 0.5, 0.3333, 0.1634], ["Ga", 0.6667, 0.6667, 0.1634], ["Ga", 0.8333, 1.0, 0.1634], ["Ga", 0.6667, 0.1667, 0.1634], ["Ga", 0.8333, 0.5, 0.1634], ["Ga", 0.0, 0.8333, 0.1634], ["Ga", 1.0, 0.3333, 0.1634], ["N", 0.0, 0.5, 0.1768], ["N", 0.1667, 0.8333, 0.1768], ["N", 0.0, 0.0, 0.1768], ["N", 0.1667, 0.3333, 0.1768], ["N", 0.3333, 0.6667, 0.1768], ["N", 0.3333, 0.1667, 0.1768], ["N", 0.5, 0.5, 0.1768], ["N", 0.6667, 0.8333, 0.1768], ["N", 0.5, 0.0, 0.1768], ["N", 0.6667, 0.3333, 0.1768], ["N", 0.8333, 0.6667, 0.1768], ["N", 0.8333, 0.1667, 0.1768], ["Ga", 0.0, 0.5, 0.2179], ["Ga", 0.1667, 0.8333, 0.2179], ["Ga", 0.0, 0.0, 0.2179], ["Ga", 0.1667, 0.3333, 0.2179], ["Ga", 0.3333, 0.6667, 0.2179], ["Ga", 0.3333, 0.1667, 0.2179], ["Ga", 0.5, 0.5, 0.2179], ["Ga", 0.6667, 0.8333, 0.2179], ["Ga", 0.5, 0.0, 0.2179], ["Ga", 0.6667, 0.3333, 0.2179], ["Ga", 0.8333, 0.6667, 0.2179], ["Ga", 0.8333, 0.1667, 0.2179], ["N", 0.1667, 0.6667, 0.2313], ["N", 0.3333, 1.0, 0.2313], ["N", 0.1667, 0.1667, 0.2313], ["N", 0.3333, 0.5, 0.2313], ["N", 0.5, 0.8333, 0.2313], ["N", 0.5, 0.3333, 0.2313], ["N", 0.6667, 0.6667, 0.2313], ["N", 0.8333, 1.0, 0.2313], ["N", 0.6667, 0.1667, 0.2313], ["N", 0.8333, 0.5, 0.2313], ["N", 0.0, 0.8333, 0.2313], ["N", 1.0, 0.3333, 0.2313], ["H", 0.3333, 1.0, 0.2527], ["H", 0.1667, 0.1667, 0.2527], ["H", 0.3333, 0.5, 0.2527], ["H", 0.5, 0.8333, 0.2527], ["H", 0.6667, 0.6667, 0.2527], ["H", 0.6667, 0.1667, 0.2527], ["H", 0.8333, 0.5, 0.2527], ["H", 0.0, 0.8333, 0.2527], ["H", 1.0, 0.3333, 0.2527], ["O", 0.8283, 0.6438, 0.6273], ["O", 0.8309, 0.1783, 0.6257], ["Sc", 0.1429, 0.4774, 0.9448], ["Lu", 0.8517, 0.3223, 0.8862], ["O", 0.1947, 0.5039, 0.7368], ["Sc", 0.9319, 0.8589, 0.7728], ["O", 0.8329, 0.6605, 0.9614], ["O", 0.5664, 0.4939, 0.8458], ["Lu", 0.1548, 0.9934, 0.9336], ["O", 0.7813, 0.6834, 0.788], ["O", 0.3188, 0.6594, 0.9618], ["O", 0.1658, 0.3293, 0.9625], ["Lu", 0.3019, 0.2586, 0.8715], ["O", 0.8254, 0.1677, 0.9609], ["Lu", 0.1607, 0.9937, 0.6423], ["O", 0.6728, 0.4795, 0.6769], ["Lu", 0.1982, 0.5498, 0.8786], ["O", 0.6638, 0.1553, 0.7285], ["Sc", 0.4886, 0.6617, 0.9346], ["O", 0.6539, 0.3147, 0.8042], ["Sc", 0.6445, 0.3157, 0.7073], ["O", 0.3705, 0.0856, 0.7274], ["O", 0.647, 0.1396, 0.9059], ["O", 0.6744, 0.3396, 0.6267], ["O", 0.8085, 0.313, 0.6786], ["O", 0.4859, 0.8312, 0.9157], ["O", 0.0407, 0.8271, 0.7428], ["Lu", 0.9919, 0.8056, 0.7012], ["O", 0.354, 0.3515, 0.6769], ["O", 0.0238, 0.4678, 0.9119], ["O", 0.3643, 0.162, 0.7819], ["O", 0.5021, 0.1837, 0.6794], ["Sc", 0.4655, 0.9946, 0.7081], ["O", 0.169, 0.1731, 0.9073], ["Sc", 0.6687, 0.493, 0.81], ["Lu", 0.7954, 0.1282, 0.7674], ["Lu", 0.3472, 0.8535, 0.944], ["O", 0.5118, 0.5155, 0.6277], ["O", 0.2377, 0.2612, 0.732], ["O", 0.7818, 0.7462, 0.6938], ["Lu", 0.6535, 0.1547, 0.6471], ["O", 0.9867, 0.8736, 0.9056], ["Sc", 0.3963, 0.3288, 0.7619], ["O", 0.5478, 0.3977, 0.7285], ["O", 0.8037, 0.977, 0.9128], ["O", 0.9833, 0.9745, 0.6261], ["Lu", 0.495, 0.3329, 0.6484], ["Lu", 0.3552, 0.6731, 0.7155], ["O", 0.3367, 0.1788, 0.9581], ["Lu", 0.3959, 0.5179, 0.8208], ["Sc", 0.3037, 0.1799, 0.7026], ["Sc", 0.5932, 0.5819, 0.7071], ["O", 0.25, 0.5822, 0.8059], ["O", 0.3453, 0.9955, 0.9119], ["Lu", 0.0299, 0.2824, 0.8372], ["Lu", 0.8551, 0.5075, 0.9409], ["O", 0.3437, 0.8072, 0.6796], ["O", 0.0087, 0.4437, 0.8554], ["Lu", 0.8212, 0.8171, 0.9354], ["Sc", 0.1236, 0.3322, 0.7127], ["O", 0.3796, 0.9326, 0.7946], ["Lu", 0.7044, 0.7038, 0.6502], ["Sc", 0.6223, 0.505, 0.8877], ["O", 0.5312, 0.7381, 0.8094], ["Sc", 0.5015, 0.834, 0.652], ["Sc", 0.3169, 0.337, 0.9374], ["Lu", 0.2632, 0.9478, 0.7622], ["O", 0.524, 0.6585, 0.7366], ["O", 0.3381, 0.1639, 0.6249], ["O", 0.9906, 0.1968, 0.6836], ["Sc", 0.3985, 0.8067, 0.8212], ["O", 0.3739, 0.8475, 0.7362], ["O", 0.9418, 0.2316, 0.7361], ["O", 0.6517, 0.8293, 0.6271], ["O", 0.5171, 0.497, 0.7866], ["Sc", 0.6213, 0.7202, 0.7758], ["O", 0.5034, 0.6577, 0.6766], ["Lu", 0.1329, 0.4257, 0.7778], ["O", 0.6494, 0.8279, 0.9602], ["O", 0.7549, 0.4458, 0.8996], ["O", 0.1834, 0.4954, 0.6769], ["O", 0.1706, 0.8196, 0.6272], ["O", 0.1863, 0.3499, 0.6262], ["O", 0.3341, 0.6649, 0.6292], ["O", 0.994, 0.9762, 0.9611], ["O", 0.2412, 0.3244, 0.7944], ["O", 0.363, 0.1648, 0.8395], ["O", 0.1475, 0.0019, 0.6855], ["O", 0.4988, 0.9799, 0.6261], ["Sc", 0.1741, 0.6759, 0.6544], ["O", 0.0062, 0.6533, 0.6769], ["Lu", 0.9706, 0.0419, 0.8857], ["Sc", 0.3377, 0.497, 0.6524], ["O", 0.6309, 0.0027, 0.6797], ["O", 0.1029, 0.9521, 0.7933], ["O", 0.1022, 0.1307, 0.8464], ["O", 0.0097, 0.5103, 0.9663], ["O", 0.6759, 0.3455, 0.9605], ["Sc", 0.8097, 0.1512, 0.7013], ["Lu", 0.5246, 0.2036, 0.9315], ["Lu", 0.0105, 0.3185, 0.6487], ["O", 0.5143, 0.0276, 0.9616], ["O", 0.0052, 0.502, 0.6294], ["O", 0.9418, 0.2618, 0.7957], ["O", 0.3002, 0.5031, 0.9156], ["O", 0.7886, 0.93, 0.7676], ["O", 0.3305, 0.7504, 0.8614], ["Lu", 0.4744, 0.9547, 0.8824], ["O", 0.2553, 0.4151, 0.8559], ["O", 0.1699, 0.8451, 0.9616], ["Sc", 0.8453, 0.5063, 0.6533], ["O", 0.4696, 0.4977, 0.96], ["Sc", 0.489, 0.1285, 0.8147], ["Sc", 0.2105, 0.1325, 0.8119], ["Sc", 0.6909, 0.0219, 0.937], ["O", 0.5309, 0.0072, 0.8396], ["O", 0.6387, 0.6551, 0.9111], ["O", 0.8902, 0.1688, 0.8679], ["O", 0.4582, 0.3331, 0.905]]}, "definitions": "The barrier for holes is the channel's valence edge less the insulator's, and that for electrons is the insulator's conduction edge less the channel's. By our own rule, the glass's valence edge passes over one filled level for every 20 anions, which in oxides usually puts it 0.2 to 0.7 eV under the highest, and with nitrogen can put it further. Its conduction edge passes over up to as many empty levels that are spread over fewer than ten atoms.", "notes_on_the_results": {"known_limit": "Against 12 measured cases on GaN and SiC, ten of this method's conduction edges were within about 0.8 eV, as often high as low. MgO's was about 3 eV too low, and that of an oxide of Al and Ti 1.5 eV too high. So a change in the barrier for electrons between insulators was no better than predicting none. "}, "run_times": ["r²SCAN and HSE06 on the channel's crystal (4 atoms): 11 s on 16 vCPUs (Intel Xeon).", "melt, quench and vibrations of the glass with PET-MAD, 6 runs (105 atoms): 1,645 to 2,265 s each on 4 vCPUs (AMD EPYC).", "r²SCAN relaxation of the glass in the DFT code, 6 runs (105 atoms): 235 to 772 s each on 16 vCPUs (AMD EPYC, Intel Xeon).", "levels of the glass in the DFT code, once with HSE06 and twice with dielectric-dependent PBE0, 6 runs (105 atoms): 438 to 767 s each on 16 vCPUs (AMD EPYC, Intel Xeon).", "melt and quench of the insulator on the channel with PET-MAD, 10 runs (287 atoms): 771 to 1,441 s each on 16 vCPUs (AMD EPYC, Intel Xeon).", "r²SCAN relaxation of the stack in the DFT code, 10 runs (377 atoms): 451 to 711 s each on 16 vCPUs (AMD EPYC, Intel Xeon)."]}